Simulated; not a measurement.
{"material": "amorphous SiO₂/largely crystalline HfO₂ with an oxide layer of 50% Hg and 50% Lu", "family": "dipole layers between amorphous silica and largely crystalline hafnia", "design": {"dopant": "Lu", "codopant": "Hg", "share": 50}, "added_cations_1e14_per_cm2": {"Hg": 3.63, "Lu": 3.63}, "method": "Learned potentials made this structure. NEP89 quenched the two films, and PET-MAD relaxed them, and then, with every mass set to 25 u, melted the middle of the stack at 5000 K, held it at 3200 K for 4.5 ps, cooled it to 1400 K in 9 ps and then to 100 K, and relaxed it. r²SCAN at 500 eV (PAW, Γ point, dipole correction) then relaxed it for up to 12 steps, towards 0.12 eV/Å. Atoms tagged 0 stayed where the potentials put them, and those tagged 2 moved as one body. The undoped stacks' and crystalline oxides' values were calculated beforehand in the DFT code, with the same PAW files. A threshold shift is the vacuum step of a blank, which is the same stack with a layer of HfO₂, less this stack's.", "check_against_measurements": "This method missed its check: for six elements, differences between mean shifts were 0.32 V off, where 0.25 was allowed and predicting no change gives 0.44. That supports a large change's direction, and not its size. The other quantities are unchecked. No measured shift was compared for Hg. No measured shift was compared for Lu.", "limits": "There is no silicon channel, gate metal or fixed charge, and the layer was put at the interface by hand. The potentials have no explicit long-range electrostatics. PET-MAD's energies favour large dipoles more than r²SCAN's do, so it probably exaggerates differences between layers. The slab's free faces can set its gap. The melt's height is fixed by an assumed volume for each oxide, which the added thickness mostly repeats.", "note": "This is one small glass. Its step scatters from glass to glass by 0.6 to 1.2 V, depending on the layer, so only the mean of many is a prediction. A state's shares are as the DFT code divides it among the atoms, and another division would give other shares.", "zero_of_the_shifts": "The blank only adds HfO₂ to HfO₂, which should shift nothing, yet its vacuum step lies 0.26 ± 0.05 V from that of the stack with no layer, for an unknown cause. So the zero of these shifts is unsure by about that much, and those from the blank were mostly more negative than the measured ones.", "r2SCAN": {"vacuum_step_hafnia_less_silica_eV": -1.536, "slab_gap_eV": 2.745, "highest_filled_state_shares": {"O": 0.89, "Si": 0.02, "Hf": 0.0, "Hg": 0.06, "Lu": 0.03}, "lowest_empty_state_shares": {"O": 0.48, "Si": 0.02, "Hf": 0.05, "Hg": 0.44, "Lu": 0.01}, "threshold_shift_V": 0.197, "largest_force_left_eV_per_angstrom": 0.544, "dopants": {"Hg": {"effective_coordination_number": 2.26, "oxygen_bond_angstrom": 2.052, "share_of_its_oxygens_on_Si": 0.78, "share_of_its_oxygens_on_Hf": 0.11}, "Lu": {"effective_coordination_number": 5.12, "oxygen_bond_angstrom": 2.211, "share_of_its_oxygens_on_Si": 0.58, "share_of_its_oxygens_on_Hf": 0.53}}, "Si_O_Si_bridges": 37, "oxygens_on_one_Si": 22, "O_O_bonds": 0}, "structure_from_the_learned_potentials": {"cell_angstrom": [10.5, 10.5, 29.0], "elements": "O Si O O O O Si O O O Si O O O Si O O Si O Si O Si O O O Si O Si Si O Si Si O O O O Si O O O O O Si O O O O O Si Si Si Si O O O O O O O O Si O O Si Si Si O O Si O Si O Hf O O O Hf Hf Hf O O O Hf Hf O O O Hf Hf O O Hf O O O O Hf O O Hf Hf Hf O O O O O O Hf O Hf O O O O O Hf O Hf Hf O Hf O Hf O O O O O O Hf O Hf O O O O O Hf Hf O O O O Hg Hg O O Hg Hg O O O Lu O O Lu O O O Lu Lu", "tags": "101011110110010110111010100010111101110000100001001010100100000101101100222222211122122112121111122112221122211121212121212121212211221212111211111111111111111111", "positions_angstrom": [[0.979, 1.171, 18.674], [9.276, 6.598, 8.773], [1.281, 10.465, 10.408], [2.996, 5.014, 5.056], [9.938, 4.7, 10.6], [7.61, 9.476, 10.107], [8.072, 10.498, 16.395], [2.603, 10.271, 14.033], [1.563, 6.036, 6.787], [8.531, 6.8, 10.28], [0.342, 0.981, 11.282], [9.256, 2.443, 7.341], [2.486, 1.594, 8.781], [4.057, 5.869, 11.931], [8.118, 1.306, 7.23], [9.341, 0.911, 10.615], [4.597, 3.251, 11.268], [5.619, 5.34, 8.327], [3.664, 0.662, 11.075], [2.758, 0.346, 9.812], [10.397, 3.743, 15.614], [3.418, 9.474, 7.31], [2.014, 5.132, 13.322], [8.483, 7.932, 8.255], [5.28, 10.088, 13.123], [4.455, 5.193, 5.759], [5.246, 6.572, 5.397], [1.819, 4.564, 6.124], [4.128, 9.745, 14.245], [4.248, 5.209, 7.417], [5.665, 1.376, 15.305], [0.77, 3.869, 10.231], [7.082, 7.618, 14.625], [9.28, 5.205, 13.558], [0.328, 7.123, 8.72], [6.631, 7.828, 11.991], [1.537, 1.048, 14.179], [2.048, 4.8, 10.62], [0.644, 3.569, 8.628], [4.739, 2.2, 7.473], [10.146, 8.079, 6.346], [4.772, 8.794, 6.734], [7.913, 8.15, 11.05], [6.522, 4.073, 7.808], [7.016, 1.912, 6.196], [3.622, 9.763, 8.913], [6.17, 6.789, 7.855], [5.362, 2.14, 13.934], [5.922, 2.996, 6.717], [5.887, 7.631, 6.482], [7.809, 0.592, 10.113], [8.675, 8.676, 6.829], [4.736, 0.044, 15.556], [8.685, 10.321, 6.878], [0.875, 2.489, 11.044], [0.257, 4.085, 6.02], [2.465, 3.141, 6.645], [0.47, 0.777, 12.91], [2.119, 8.528, 7.163], [7.323, 1.287, 8.644], [10.026, 3.853, 7.474], [3.101, 0.407, 6.577], [5.366, 3.873, 5.457], [5.094, 4.74, 11.329], [0.922, 7.451, 7.226], [9.199, 4.729, 15.104], [6.878, 1.214, 11.28], [9.201, 5.213, 7.874], [2.382, 5.772, 11.91], [5.511, 5.328, 9.892], [3.167, 1.871, 7.325], [7.318, 8.254, 5.992], [9.614, 2.384, 22.414], [8.26, 9.388, 23.875], [3.009, 5.884, 23.885], [8.259, 5.883, 23.876], [9.627, 5.882, 22.408], [6.958, 4.131, 23.514], [9.627, 9.385, 22.406], [9.603, 5.835, 20.236], [1.72, 5.862, 16.227], [4.73, 5.06, 15.064], [1.712, 7.633, 23.514], [6.964, 7.634, 23.506], [7.242, 0.775, 15.191], [8.201, 0.648, 21.924], [5.81, 2.386, 23.942], [5.104, 1.492, 12.068], [8.42, 7.53, 19.86], [2.951, 4.126, 21.933], [6.526, 6.385, 16.997], [1.705, 0.636, 23.522], [1.72, 7.234, 11.781], [4.234, 7.768, 18.298], [6.607, 8.072, 19.245], [9.302, 7.498, 18.058], [5.373, 9.649, 18.59], [0.557, 2.384, 23.944], [5.48, 4.131, 22.13], [3.054, 4.249, 19.264], [8.018, 7.585, 16.419], [4.375, 5.884, 22.412], [0.231, 4.131, 22.131], [5.819, 5.889, 23.934], [7.134, 5.887, 20.216], [8.87, 0.911, 17.504], [2.964, 7.636, 21.93], [5.479, 0.638, 22.13], [4.363, 2.385, 22.421], [4.392, 4.765, 17.922], [2.646, 0.569, 19.711], [4.207, 5.876, 20.296], [5.82, 9.382, 23.936], [3.768, 0.246, 18.157], [5.49, 7.635, 22.118], [9.653, 3.931, 18.192], [6.958, 0.637, 23.513], [4.224, 9.428, 20.34], [4.374, 9.386, 22.414], [0.243, 2.438, 17.247], [3.001, 2.387, 23.902], [2.862, 7.677, 19.812], [8.202, 4.125, 21.926], [8.338, 4.247, 19.724], [0.568, 5.887, 23.938], [1.834, 6.016, 19.245], [3.008, 9.387, 23.886], [3.537, 2.448, 20.077], [0.231, 0.638, 22.131], [2.95, 0.648, 21.935], [5.689, 6.179, 18.873], [9.108, 2.392, 20.286], [1.706, 4.131, 23.521], [8.251, 2.386, 23.893], [1.674, 9.206, 19.682], [0.242, 7.634, 22.121], [6.596, 0.502, 19.428], [8.214, 7.636, 21.92], [8.475, 0.629, 19.65], [6.025, 4.299, 16.477], [9.234, 9.396, 20.271], [0.567, 9.381, 23.937], [2.367, 2.401, 14.191], [0.75, 1.035, 15.663], [1.426, 9.764, 17.078], [2.76, 7.676, 16.173], [8.98, 8.68, 12.196], [7.714, 4.151, 15.427], [8.194, 4.548, 11.583], [10.429, 6.814, 12.771], [8.878, 9.386, 15.515], [1.809, 3.603, 17.751], [4.152, 8.137, 14.447], [5.498, 6.586, 13.663], [7.004, 9.499, 17.144], [5.56, 2.366, 16.541], [2.617, 4.302, 15.079], [9.349, 6.132, 15.957], [6.828, 4.208, 18.43], [6.337, 4.903, 12.37], [7.468, 9.344, 13.566], [0.273, 5.748, 17.738]]}, "structure_after_r2SCAN": {"cell_angstrom": [10.5, 10.5, 29.0], "elements": "O Si O O O O Si O O O Si O O O Si O O Si O Si O Si O O O Si O Si Si O Si Si O O O O Si O O O O O Si O O O O O Si Si Si Si O O O O O O O O Si O O Si Si Si O O Si O Si O Hf O O O Hf Hf Hf O O O Hf Hf O O O Hf Hf O O Hf O O O O Hf O O Hf Hf Hf O O O O O O Hf O Hf O O O O O Hf O Hf Hf O Hf O Hf O O O O O O Hf O Hf O O O O O Hf Hf O O O O Hg Hg O O Hg Hg O O O Lu O O Lu O O O Lu Lu", "tags": "101011110110010110111010100010111101110000100001001010100100000101101100222222211122122112121111122112221122211121212121212121212211221212111211111111111111111111", "positions_angstrom": [[0.723, 1.328, 18.635], [9.276, 6.598, 8.773], [1.186, 10.38, 10.284], [2.996, 5.014, 5.056], [9.856, 4.567, 10.634], [7.479, 9.422, 10.026], [7.855, 10.528, 16.237], [2.492, 10.163, 13.978], [1.563, 6.036, 6.787], [8.501, 6.735, 10.25], [0.273, 0.874, 11.208], [9.256, 2.443, 7.341], [2.486, 1.594, 8.781], [3.961, 5.759, 11.906], [8.118, 1.306, 7.23], [9.266, 0.818, 10.586], [4.477, 3.168, 11.062], [5.619, 5.34, 8.327], [3.478, 0.586, 11.134], [2.686, 0.309, 9.776], [10.054, 3.623, 15.417], [3.418, 9.474, 7.31], [1.911, 5.048, 13.363], [8.483, 7.932, 8.255], [5.191, 10.055, 13.02], [4.455, 5.193, 5.759], [5.246, 6.572, 5.397], [1.819, 4.564, 6.124], [4.045, 9.731, 14.123], [4.248, 5.209, 7.417], [5.467, 1.382, 15.178], [0.7, 3.778, 10.24], [6.932, 7.694, 14.44], [9.008, 5.326, 13.458], [0.328, 7.123, 8.72], [6.519, 7.719, 11.843], [1.382, 0.892, 14.125], [1.95, 4.72, 10.663], [0.644, 3.569, 8.628], [4.739, 2.2, 7.473], [10.146, 8.079, 6.346], [4.772, 8.794, 6.734], [7.816, 8.089, 10.951], [6.522, 4.073, 7.808], [7.016, 1.912, 6.196], [3.622, 9.763, 8.913], [6.17, 6.789, 7.855], [5.066, 2.101, 13.808], [5.922, 2.996, 6.717], [5.887, 7.631, 6.482], [7.746, 0.526, 10.075], [8.675, 8.676, 6.829], [4.614, -0.006, 15.465], [8.685, 10.321, 6.878], [0.825, 2.377, 11.012], [0.257, 4.085, 6.02], [2.465, 3.141, 6.645], [0.372, 0.64, 12.836], [2.119, 8.528, 7.163], [7.323, 1.287, 8.644], [10.026, 3.853, 7.474], [3.101, 0.407, 6.577], [5.366, 3.873, 5.457], [4.976, 4.648, 11.24], [0.922, 7.451, 7.226], [8.924, 4.718, 14.959], [6.812, 1.119, 11.264], [9.201, 5.213, 7.874], [2.288, 5.677, 11.943], [5.475, 5.342, 9.888], [3.167, 1.871, 7.325], [7.318, 8.254, 5.992], [9.224, 2.463, 22.176], [7.869, 9.466, 23.636], [2.618, 5.962, 23.646], [7.868, 5.962, 23.638], [9.237, 5.961, 22.169], [6.567, 4.21, 23.275], [9.236, 9.464, 22.167], [9.265, 5.947, 19.964], [1.342, 6.002, 16.158], [4.47, 5.064, 14.928], [1.322, 7.712, 23.276], [6.574, 7.713, 23.267], [7.054, 0.844, 15.041], [7.81, 0.726, 21.686], [5.419, 2.465, 23.704], [4.994, 1.46, 11.934], [8.043, 7.638, 19.644], [2.56, 4.205, 21.695], [6.258, 6.417, 16.773], [1.314, 0.714, 23.283], [1.666, 7.164, 11.832], [3.922, 7.797, 18.034], [6.235, 8.158, 19.032], [9.02, 7.671, 17.88], [5.017, 9.692, 18.248], [0.166, 2.463, 23.705], [5.089, 4.21, 21.891], [2.759, 4.315, 19.024], [7.76, 7.606, 16.236], [3.984, 5.963, 22.173], [-0.159, 4.21, 21.893], [5.429, 5.968, 23.696], [6.801, 5.968, 19.971], [8.611, 0.947, 17.366], [2.573, 7.715, 21.692], [5.088, 0.717, 21.891], [3.972, 2.464, 22.182], [4.1, 4.803, 17.689], [2.41, 0.723, 19.475], [3.886, 5.944, 20.043], [5.43, 9.461, 23.697], [3.416, 0.322, 17.869], [5.099, 7.714, 21.879], [9.446, 4.006, 18.059], [6.567, 0.716, 23.275], [3.75, 9.502, 20.058], [3.984, 9.464, 22.175], [-0.035, 2.545, 17.158], [2.61, 2.466, 23.664], [2.587, 7.678, 19.534], [7.811, 4.204, 21.687], [8.011, 4.321, 19.525], [0.177, 5.966, 23.7], [1.538, 6.004, 19.083], [2.618, 9.466, 23.647], [3.258, 2.507, 19.857], [-0.16, 0.717, 21.892], [2.559, 0.726, 21.697], [5.373, 6.255, 18.62], [8.707, 2.453, 20.051], [1.316, 4.21, 23.282], [7.861, 2.465, 23.655], [1.316, 9.029, 18.839], [-0.149, 7.713, 21.883], [6.152, 0.54, 19.173], [7.824, 7.715, 21.682], [8.02, 0.693, 19.483], [5.775, 4.298, 16.292], [8.874, 9.49, 20.042], [0.176, 9.46, 23.699], [2.111, 2.288, 14.282], [0.545, 0.728, 15.589], [0.843, 9.792, 17.013], [2.624, 7.23, 15.35], [8.862, 8.666, 12.084], [7.414, 4.153, 15.184], [8.066, 4.398, 11.485], [10.322, 6.756, 12.67], [8.692, 9.433, 15.374], [1.632, 3.596, 17.414], [4.094, 8.11, 14.288], [5.5, 6.494, 13.47], [6.768, 9.53, 16.949], [5.313, 2.361, 16.412], [2.39, 4.173, 15.162], [9.038, 6.067, 15.907], [6.557, 4.233, 18.212], [6.219, 4.717, 12.303], [7.372, 9.418, 13.39], [-0.126, 5.938, 17.723]]}, "run_times": ["melt and quench of 2 cells with the learned potential PET-MAD, 64 runs (162 atoms): 2,402 to 5,779 s each on 4 vCPUs (AMD EPYC, Intel Xeon).", "r²SCAN relaxation, 122 runs (162 atoms): 155 to 1,559 s each on 16 vCPUs (AMD EPYC, Intel Xeon).", "HSE06 single point, 3 runs (162 atoms): 502 to 911 s each on 16 vCPUs (AMD EPYC, Intel Xeon)."]}